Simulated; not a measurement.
{"formula": "LiScP2O7", "space_group": "P2_1", "property": "orbital make-up of the electronic states", "method": {"name": "r²SCAN, with Löwdin's projections of the states", "program": "our DFT code", "known_error": "In our tests on 61 crystals, our DFT code and VASP agreed within 0.05 eV on a centre and 1 point on a share nine times in ten, but another choice of orbitals often changes a share by 10 to 60% of itself, and typically moves a centre by 0.1 eV, or by 0.3 for an early metal's d and 0.7 for a metal's p."}, "notes": ["Our DFT code projects the states on free atoms' orbitals, made orthogonal by Löwdin's method, and our own script averages over energy, so counts and shares are approximate.", "A shell's centre is the mean energy of the middle 80% of its filled states, over all its element's atoms, and its marks are the means around their 10% and 90% points. Its count includes its share of the bonds, so a formally empty shell has one too.", "What a shell has below the lowest energy that is counted, as in the 2s bands of N, O and F, is left out, so its count can be short.", "Energies are from the valence-band top, and states are counted down to −12 eV. A shell may have gaps between its marks, so its centre is a mean and needn't be a level. Weight in a distant band can pull a mark far out, and the centre too.", "The shares of the highest filled and the lowest empty state are means over any states that are degenerate with them. Those within 0.3 eV can differ, since a flatter band nearby can outweigh that state.", "The rest of the states lies in shells that aren't named, such as most elements' outer s, or in no orbital, as between the atoms. Most metals' empty p shells aren't projected on, so their neighbours' counts and shares take in part of that weight.", "The d shell of Sc is wide enough to take in part of the neighbours' states, so its weight in the filled states can be too high.", "The remaining notes are on the crystal's structure and ground state.", "The gap in r²SCAN is typically 20 to 30% too narrow, by our tests."], "structure": {"cell": {"a": 4.942, "b": 8.392, "c": 7.066, "beta": 109.56}, "sites": [["Li", "2a", 0.1831, 0, 0.1604], ["Sc", "2a", 0.2142, 0.3543, 0.2321], ["P", "2a", 0.2086, 0.0684, 0.5782], ["P", "2a", 0.4044, 0.676, 0.0325], ["O", "2a", 0.0523, 0.5301, 0.3657], ["O", "2a", 0.1377, 0.1522, 0.3765], ["O", "2a", 0.2025, 0.8185, 0.992], ["O", "2a", 0.2419, 0.5192, 0.0145], ["O", "2a", 0.3988, 0.1974, 0.7364], ["O", "2a", 0.3914, 0.9221, 0.5838], ["O", "2a", 0.3966, 0.1762, 0.0912]], "relaxed_in": "r²SCAN", "starting_structure": "a measured one from the Crystallography Open Database"}, "values": {"filled_shells": {"Sc 3d": {"electrons_per_atom": 1.1, "centre_eV": -3.31, "lower_mark_eV": -6.2, "upper_mark_eV": -0.9}, "P 3p": {"electrons_per_atom": 1.1, "centre_eV": -5.07, "lower_mark_eV": -8.3, "upper_mark_eV": -2.4}, "O 2p": {"electrons_per_atom": 5.0, "centre_eV": -2.68, "lower_mark_eV": -6.2, "upper_mark_eV": -0.5}}, "shares_within_0.3_eV_of_the_valence_band_top_percent": {"O 2p": 98, "Sc 3d": 1, "the rest": 1}, "shares_within_0.3_eV_of_the_conduction_band_bottom_percent": {"Sc 3d": 88, "O 2p": 5, "P 3p": 2, "the rest": 4}, "shares_of_the_highest_filled_state_percent": {"O 2p": 98, "the rest": 1}, "shares_of_the_lowest_empty_state_percent": {"Sc 3d": 88, "O 2p": 4, "P 3p": 1, "the rest": 8}}, "ground_state": {"method": "r²SCAN", "program": "our DFT code", "energy_above_hull_meV_per_atom": 0, "magnetic_order": "none"}, "run_times": {"this_property": ["Our DFT code, r²SCAN single point with density of states (22 atoms, 72 k-points, 756-point k-mesh for the density of states): 59 s on 16 vCPUs (AMD EPYC)."]}}